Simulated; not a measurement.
{"formula": "HgInSCl", "space_group": "R3m", "property": "band gap", "method": {"name": "HSE06, without phonons or spin–orbit coupling, but for the values that name the coupling", "program": "dft", "known_error": "In our tests on 150 semiconductors to which it gave 1 to 4 eV, HSE06 missed the measured gap by 0.3 eV on average, and was up to about 1 eV too narrow in ionic ones."}, "notes": ["HSE06's band edges were sought on its k-mesh, at points where the ground state's bands lie at or near their edges, and where its own levels pointed to a narrower gap. So a place that symmetry doesn't fix is usually taken from those bands, and is only rough.", "The change that spin–orbit coupling makes to the gap is from HSE06 made self-consistent with it.", "Coordinates of k are in the reciprocal axes of the conventional cell."], "structure": {"cell": {"a": 3.75, "c": 26.579}, "sites": [["Hg", "3a", 0, 0, 0], ["In", "3a", 0, 0, 0.4897], ["S", "3a", 0, 0, 0.7762], ["Cl", "3a", 0, 0, 0.2199]], "relaxed_in": "r²SCAN+rVV10", "starting_structure": "a calculated one from the Alexandria database"}, "values": {"band_gap_eV": 1.52, "gap_type": "indirect", "valence_top_at": "near k = (0.34, 0.32, 0.5)", "conduction_bottom_at": "zone-boundary point k = (0, 0, 1.5)", "least_direct_gap_eV": 1.92, "least_direct_gap_at": "zone-boundary point k = (0.5, 0, 0.5)", "band_gap_with_spin_orbit_eV": 1.51, "least_direct_gap_with_spin_orbit_eV": 1.92}, "ground_state": {"method": "r²SCAN+rVV10", "program": "dft", "energy_above_hull_meV_per_atom": 77, "band_gap_eV": 1.29, "band_gap_with_spin_orbit_eV": 1.29, "magnetic_order": "none"}, "notes_on_the_results": {"notes": ["The remaining notes are on the crystal's structure and ground state.", "The crystal's relaxation began in space group Cm with 4 atoms in the primitive cell, and ended within 0.03 Å of the higher symmetry of space group R3m."]}, "run_times": {"this_property": ["HSE06 single point with band energies, 2 runs (4 atoms): 14 s (50 k-points, bands at 3 k-points) and 24 s (147 k-points, bands at 7 k-points) on 16 vCPUs (Intel Xeon).", "HSE06+SOC single point with band energies (4 atoms, 50 k-points, bands at 3 k-points): 1.8 min on 16 vCPUs (Intel Xeon).", "Together these used 39 vCPU-minutes."]}}